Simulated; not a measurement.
{"formula": "Sr2In3Sn", "space_group": "Cm", "property": "relaxed structure and formation energy", "method": {"name": "r²SCAN", "program": "dft", "known_error": "On alloys and other crystals with few anions or none in our tests, it missed measured formation enthalpies by 0.05 eV per atom and volumes by 1.5% on average. Its competing phases and elements may have used any of our builds. Put on one zero, their energies agreed within 0.13 meV per atom in nine of ten, but about one magnetic run in fifty ended in another state."}, "notes": ["A learned potential took the relaxation's first steps, and DFT finished it. No distortion of lower symmetry was looked for, except any that an order of spins or orbitals brings, so the crystal may be unstable against one.", "The values with spin–orbit coupling rest on a further run, with no atom moved. All the others leave it out.", "The hull is built from a list of measured and predicted phases of these elements, in the same method. Most of those were relaxed by a learned potential and then loosely by DFT, which in a few left the potential's cell as it was.", "The states at the Fermi level are averaged over about 0.1 eV.", "A label such as Sr1 counts that element's sites, in the structure's order.", "The formation energy is relative to fcc Sr (ferromagnetic in r²SCAN, unlike the real metal; the moments lower that metal by about 8 meV per Sr atom), tetragonal In and grey Sn.", "Our list of phases has no other structure of this formula, so none was compared.", "r²SCAN puts grey tin, the reference for Sn, about 0.1 eV per atom too far below white tin, the metal (against the real difference in Mehl et al., arXiv:2010.07168). So a metal's formation energy can be about 0.1 eV too high for each Sn atom, as our fit to measured intermetallics also finds, with a wide scatter. That changes its energy above the hull only where elemental Sn is a competing phase."], "values": {"formation_energy_eV_per_atom": -0.576, "energy_above_hull_meV_per_atom": 51, "cohesive_energy_eV_per_atom": 2.92, "band_gap_eV": 0.0, "states_at_fermi_level_per_eV_per_atom": 0.38, "unenhanced_sommerfeld_coefficient_mJ_per_K2_per_mol_of_atoms": 0.89, "density_g_per_cm3": 5.84, "volume_Å3_per_atom": 30.27, "magnetic_order": "none", "formation_energy_with_spin_orbit_eV_per_atom": -0.58, "band_gap_with_spin_orbit_eV": 0.0, "states_at_fermi_level_with_spin_orbit_per_eV_per_atom": 0.38, "dimensions_of_bonding": 3, "is_polar": true, "nearest_neighbours_Å": {"In–In": 2.95, "In–Sn": 3.03, "Sr–In": 3.45, "Sr–Sn": 3.48}, "neighbours": {"Sr1": "3 Sn (1 at 3.48 and 2 at 3.54 Å), 9 In at 3.52 to 4.04 Å and 2 Sr at 4.05 and 4.18 Å", "Sr2": "9 In at 3.45 to 3.91 Å, 2 Sn at 3.52 Å and 2 Sr at 4.05 and 4.18 Å [1 more Sn at 4.12 Å]", "In1": "3 In (2 at 2.95 and 1 at 3.01 Å), 1 Sn at 3.13 Å and 5 Sr (1 at 3.45, 2 at 3.56 and 2 at 3.57 Å)", "In2": "2 In at 3.01 and 3.12 Å, 2 Sn at 3.03 Å and 6 Sr at 3.48 to 3.97 Å", "In3": "3 In (2 at 2.95 and 1 at 3.12 Å), 1 Sn at 3.05 Å and 6 Sr at 3.52 to 3.91 Å", "Sn": "4 In (2 at 3.03, 1 at 3.05 and 1 at 3.13 Å) and 5 Sr (1 at 3.48, 2 at 3.52 and 2 at 3.54 Å) [1 more Sr at 4.12 Å]"}, "lowest_mixture_of_other_formulas": [{"formula": "SrIn2", "space_group": "P6_3/mmc", "share_of_atoms": 0.5, "formation_energy_eV_per_atom": -0.621, "structure_is_from": "the Materials Project"}, {"formula": "SrInSn", "space_group": "P6_3/mmc", "share_of_atoms": 0.5, "formation_energy_eV_per_atom": -0.633, "structure_is_by_analogy": true}], "energy_above_that_mixture_meV_per_atom": 51}, "structure": {"cell": {"a": 12.045, "b": 4.913, "c": 7.945, "beta": 129.41}, "sites": [["Sr", "2a", 0, 0, 0], ["Sr", "2a", 0.116, 0, 0.6205], ["In", "2a", 0.3919, 0, 0.5962], ["In", "2a", 0.4043, 0, 0.2301], ["In", "2a", 0.7187, 0, 0.3981], ["Sn", "2a", 0.7163, 0, 0.0118]], "relaxed_in": "r²SCAN", "before_relaxation": {"source": "a calculated one from the Alexandria database", "space_group": "Cm", "cell": {"a": 12.069, "b": 4.971, "c": 7.954, "beta": 129.3}, "sites": [["Sr", "2a", 0, 0, 0], ["Sr", "2a", 0.1121, 0, 0.6168], ["In", "2a", 0.391, 0, 0.5999], ["In", "2a", 0.4012, 0, 0.2264], ["In", "2a", 0.7172, 0, 0.3972], ["Sn", "2a", 0.7146, 0, 0.0065]]}}, "notes_on_the_results": {"notes": ["The relaxed crystal is itself among the listed phases, one from Alexandria.", "No lower state came from starting with parallel or opposed spins."]}, "run_times": {"relaxation_and_ground_state": ["The learned potential PET-MAD, first guess at the structure, which DFT may not use (6 atoms): 12 s on 4 vCPUs (Intel Xeon).", "r²SCAN single point, 8 runs (6 atoms): from 12 s (180 k-points, light settings) to 39 s (480 k-points) on 4 vCPUs (AMD EPYC), summing to 3.0 min.", "r²SCAN single point, 4 runs (12 atoms, spin-polarised, light settings): from 10 s (98 k-points) to 17 s (96 k-points) on 16 vCPUs (AMD EPYC), summing to 49 s.", "r²SCAN relaxation (6 atoms, 240 k-points, 6 steps): 15 s on 16 vCPUs (AMD EPYC).", "r²SCAN single point with band energies (6 atoms, 240 k-points, bands at 339 k-points): 13 s on 16 vCPUs (AMD EPYC).", "r²SCAN single point with density of states (6 atoms, 108 k-points, 864-point k-mesh for the density of states): 10 s on 16 vCPUs (AMD EPYC).", "r²SCAN+SOC single point with density of states (6 atoms, 108 k-points, 864-point k-mesh for the density of states): 40 s on 16 vCPUs (AMD EPYC).", "Together these used 47 vCPU-minutes."]}}